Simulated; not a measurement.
{"formula": "YCrS3", "space_group": "Pnma", "property": "lattice thermal conductivity", "of": {"temperature_K": 600}, "method": {"name": "the phonons' Boltzmann equation with three-phonon, four-phonon and isotope scattering but none by spins, and wave-like tunnelling between branches, on forces from r²SCAN", "program": "The DFT code, phono3py 4.13 and FourPhonon 1.3, with our own scripts for the force constants", "known_error": "In our test of r²SCAN near 300 K on 44 crystals that are bonded in three dimensions, it lay typically 13% above single crystals' measured values and 50% above polycrystals', and one in ten was off by a factor of 2. None of those was a metal or a magnet, or held hydrogen."}, "notes": ["The crystal is taken as perfectly ordered, and any mixing of its elements on one kind of site, as in a solid solution, would usually lower the conductivity, and greatly if their masses differ widely.", "The conductivity is a mean over directions, for the perfect lattice as it is at 0 K, whether or not that survives to this temperature.", "The force constants were fitted to the forces in 70 randomly displaced supercells, with Born charges found by perturbation theory with PBEsol+U, on the crystal as relaxed in that, with a U of 2.8 eV on Cr.", "The forces are those of the ferromagnetic state that was calculated, at 0 K. Heat that the spins carry is left out, and so is their scattering of phonons. That scattering would lower the lattice's part, above all where the spins are disordered. In our test at 300 K, MnF₂, MnO and MnTe, and NiO and Fe₂O₃ with a U, came out at 0.7 to 1.4 times their measured conductivities, but Cr₂O₃ at 3.4 times.", "The strongest bonds set the cubic forces' share, which says little of a loosely held atom.", "The carriers' medians are weighted by the heat that each mode carries, and that of the free path needn't be the product of the other two. These medians follow whichever modes still carry the heat, so more scattering can raise them.", "Branches are counted from the lowest at each wavevector.", "The phonons' mesh has 315 wavevectors, and a listed mode's share of the heat is that of all its equivalent wavevectors together. The modes nearest Γ also stand for the longer waves that the mesh misses, so their shares, and those of the lowest frequencies, depend on the mesh. The four-phonon rates are sampled at random, so the lifetime and share of a mode that is scattered mostly that way can be far off.", "Tunnelling between branches is in the conductivity, and is left out of the shares of the heat and of the medians.", "An element's sites are numbered in the order in which the structure lists them.", "The heat capacity and the diffusivity too are the vibrations' alone.", "Wavevectors q are in the reciprocal axes of the conventional cell.", "The remaining notes are on the crystal's structure and ground state.", "r²SCAN can choose the wrong magnetic order, or give one to a crystal that really has none."], "caution": "The crystal's structure or ground state is in some doubt; see the notes after the results.", "structure": {"cell": {"a": 6.785, "b": 9.063, "c": 6.201}, "sites": [["Y", "4c", 0.1023, 0.25, 0.4594], ["Cr", "4a", 0, 0, 0], ["S", "4c", 0.4679, 0.25, 0.6268], ["S", "8d", 0.1876, 0.5582, 0.6778]], "relaxed_in": "r²SCAN", "starting_structure": "a calculated one from the Alexandria database"}, "values": {"conductivity_W_per_m_K": 1.5, "conductivity_by_axis_W_per_m_K": {"a": 1.8, "b": 1.4, "c": 1.3}, "isotopically_pure_conductivity_W_per_m_K": 1.5, "conductivity_in_100_nm_grains_W_per_m_K": 1.4, "conductivity_by_axis_within_one_100_nm_grain_W_per_m_K": {"a": 1.6, "b": 1.3, "c": 1.2}, "frequency_below_which_heat_is_carried_in_100_nm_grains_cm-1": {"50%": 74, "90%": 245}, "percent_of_heat_by_the_lowest_three_branches_in_100_nm_grains": 45, "lattice_thermal_diffusivity_mm2_per_s": 0.72, "isochoric_heat_capacity_MJ_per_m3_K": 2.12, "heat_carriers": {"median_free_path_nm": 6.3, "median_speed_km_per_s": 2.6, "median_lifetime_ps": 2.3, "percent_of_heat_capacity_that_carries_half_the_heat": 1.0}, "frequency_below_which_heat_is_carried_cm-1": {"50%": 63, "90%": 224}, "percent_of_heat_by_frequency_cm-1": {"0 to 50": 37, "50 to 100": 27, "100 to 150": 9, "150 to 200": 13, "200 to 250": 6, "250 to 300": 5, "over 300": 3}, "percent_of_heat_by_branch": {"1": 22, "2": 18, "3": 12, "4": 7, "5": 2, "6": 2, "7 to 60": 37}, "modes_that_carry_the_most_heat": [{"branch": 1, "at": "q = (1/7, 0, 1/9)", "equivalent_wavevectors": 4, "frequency_cm-1": 29, "speed_km_per_s": 3.0, "lifetime_ps": 25, "percent_of_heat": 4.3}, {"branch": 3, "at": "q = (1/7, 0, 0)", "equivalent_wavevectors": 2, "frequency_cm-1": 46, "speed_km_per_s": 6.4, "lifetime_ps": 7.6, "percent_of_heat": 3.6}, {"branch": 3, "at": "q = (0, 0, 1/9)", "equivalent_wavevectors": 2, "frequency_cm-1": 33, "speed_km_per_s": 5.4, "lifetime_ps": 8.8, "percent_of_heat": 2.3}, {"branch": 1, "at": "q = (1/7, 1/5, 1/9)", "equivalent_wavevectors": 8, "frequency_cm-1": 36, "speed_km_per_s": 2.8, "lifetime_ps": 7.9, "percent_of_heat": 2.1}, {"branch": 1, "at": "q = (1/7, 0, 0)", "equivalent_wavevectors": 2, "frequency_cm-1": 26, "speed_km_per_s": 3.7, "lifetime_ps": 13, "percent_of_heat": 2.1}, {"branch": 4, "at": "q = (1/7, 0, 1/9)", "equivalent_wavevectors": 4, "frequency_cm-1": 59, "speed_km_per_s": 6.0, "lifetime_ps": 2.9, "percent_of_heat": 2.0}, {"branch": 1, "at": "q = (0, 1/5, 1/9)", "equivalent_wavevectors": 4, "frequency_cm-1": 31, "speed_km_per_s": 3.1, "lifetime_ps": 11, "percent_of_heat": 2.0}, {"branch": 3, "at": "q = (0, 1/5, 1/9)", "equivalent_wavevectors": 4, "frequency_cm-1": 52, "speed_km_per_s": 5.0, "lifetime_ps": 3.8, "percent_of_heat": 1.9}], "heat_capacity_weighted_anharmonic_linewidth_percent_of_frequency": 3.8, "cubic_forces_at_classical_thermal_displacements_percent_of_harmonic": 23, "four_phonon_percent_of_heat_carrying_phonons_scattering": 24, "tunnelling_percent_of_conductivity": 25}, "ground_state": {"method": "r²SCAN", "program": "dft", "energy_above_hull_meV_per_atom": 19, "magnetic_order": "ferromagnetic", "kind_of_order_is_decided_in_this_method": false}, "notes_on_the_results": {"notes": ["The conductivity would be 33% higher without four-phonon scattering, and unchanged in the relaxation-time approximation.", "Our own correction for the longest sound waves, which phono3py's mesh samples poorly, gives 11% of the conductivity.", "The grains' walls are taken to scatter every phonon. The conductivity in grains includes 0.38 W/(m K) of tunnelling, which was calculated again with the walls' scattering added to the modes' widths. The values by axis within one grain include tunnelling.", "Tunnelling isn't calculated again for the mean values without four-phonon scattering and with one isotope of each element, but is held at 0.38 W/(m K).", "By the fitted force constants, the lowest optical mode at Γ is 46 cm⁻¹, with 49% of its kinetic energy on Y, 41% on S (40% on S2) and 10% on Cr; and the lowest mode of the waves that double the cell, at q = (0, 1/2, 0), is 47 cm⁻¹, moving the atoms mostly along c, with 44% of its kinetic energy on Y, 38% on S (28% on S2 and 10% on S1) and 18% on Cr. A mode can be low because its atoms are heavy, so these shares needn't show which atom is held most loosely.", "A separate calculation of its harmonic spectrum, by frozen waves, found no imaginary mode at its own wavevectors.", "The remaining notes are on the crystal's structure and ground state.", "The magnetic order is undecided, since the lowest states are too close to rank with confidence.", "The gap depends on the order: in r²SCAN and on the same k-points, another state, with opposed spins and no net moment, has a gap that is 0.23 eV wider.", "Without a U, the gap in r²SCAN of a compound with moments on an open d shell can be several times too narrow."]}, "run_times": {"this_property": ["Drawing of randomly displaced supercells: 2 s on 4 vCPUs (AMD EPYC).", "r²SCAN single point, 74 runs (spin-polarised): from 19 s (60 atoms, 6 k-points) to 97 s (100 atoms, 12 k-points) on 16 vCPUs (AMD EPYC), summing to 49 min.", "PBEsol+U single point, 13 runs (20 atoms, spin-polarised): from 11 s (3×3×3 k-mesh, light settings) to 31 s (96 k-points) on 4 vCPUs (AMD EPYC), summing to 3.6 min.", "PBEsol+U single point (20 atoms, 128 k-points, spin-polarised): 16 s on 16 vCPUs (AMD EPYC).", "PBEsol+U search for the lowest filling of the orbitals, 2 runs (20 atoms, 8 k-points, spin-polarised, light settings): 9 to 11 s each on 4 vCPUs (AMD EPYC).", "PBEsol+U relaxation (20 atoms, 72 k-points, spin-polarised, 5 steps): 17 s on 16 vCPUs (AMD EPYC).", "PBEsol+U single point with band energies, 3 runs (20 atoms, 96 k-points, spin-polarised): from 11 s (bands at 6 k-points) to 27 s (bands at 89 k-points) on 16 vCPUs (AMD EPYC), summing to 51 s.", "PBEsol+U DFPT permittivity and Born charges with their ground state (20 atoms, 96 k-points, 432-point k-mesh for the density and further k-points of its own for the field's response, spin-polarised): 2.3 min on 32 vCPUs (Intel Xeon).", "phono3py and FourPhonon, phonon Boltzmann transport with three-phonon scattering and randomly sampled four-phonon processes, after a fit of force constants to given forces (20 atoms, 315 three-phonon q-points): 4.3 min on 16 vCPUs (AMD EPYC).", "Together these used 16 vCPU-hours."]}}